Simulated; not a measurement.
{"formula": "Sr3Y3MgTe8", "space_group": "R-3m", "property": "plasma frequency and Fermi velocity", "method": {"name": "r²SCAN+rVV10", "program": "The DFT code and BoltzTraP2 26.3.1", "known_error": "In our tests on 28 metals, its plasma frequencies missed the measured ones by 13% in the median and were mostly too high, most of all in the magnets Fe and FeSn, at 1.7 and 2.6 times the measured."}, "notes": ["BoltzTraP2 interpolated the bands from 49 irreducible k-points. The sums over the Fermi surface are at 300 K, without spin–orbit coupling. The plasma frequency is Drude's, unscreened. All electrons are taken to have one mean free path λ, which isn't calculated. Correlations that make electrons heavier are left out."], "values": {"plasma_frequency_eV": 2.23, "rms_fermi_velocity_1e5_m_per_s": 5.25, "resistivity_times_mean_free_path_1e-16_ohm_m2": 52.4, "lowest_plasma_frequency_eV": 2.12, "highest_plasma_frequency_eV": 2.28, "resistivity_times_mean_free_path_along_best_axis_1e-16_ohm_m2": 50.6, "resistivity_times_mean_free_path_along_worst_axis_1e-16_ohm_m2": 56.3}, "structure": {"cell": {"a": 8.844, "c": 22.606}, "sites": [["Sr", "9d", 0.5, 0, 0.5], ["Y", "9e", 0.5, 0, 0], ["Mg", "3a", 0, 0, 0], ["Te", "6c", 0, 0, 0.256], ["Te", "18h", 0.1653, 0.8347, 0.0753]], "relaxed_in": "r²SCAN+rVV10", "starting_structure": "a calculated one from the Alexandria database"}, "ground_state": {"method": "r²SCAN+rVV10", "program": "dft", "energy_above_hull_meV_per_atom": 50, "magnetic_order": "none"}, "notes_on_the_results": {"notes": ["The plasma frequency is 2.28 eV in the ab plane and 2.12 along c, with a root mean square of 2.23. On their own k-mesh, these sums have 0.23 states per eV and atom at the Fermi level.", "The resistivity times λ is 50.6 × 10⁻¹⁶ Ω m² in the ab plane and 56.3 along c, with a harmonic mean of 52.4.", "The remaining notes are on the crystal's structure and ground state.", "The ground state's Fermi level lies about 0.5 eV above a gap of about 1.2 eV, with 1 electron between them for every 15 atoms."]}, "run_times": {"this_property": ["r²SCAN+rVV10 single point with band energies, 3 runs (15 atoms, 108 k-points): from 12 s (bands at 49 k-points) to 72 s (bands at 320 k-points) on 16 vCPUs, summing to 1.7 min.", "BoltzTraP2, band interpolation and Boltzmann transport, 2 runs (15 atoms, 3 bands): 2 s (24 irreducible k-points) and 3 s (49 irreducible k-points) on 4 vCPUs (AMD EPYC).", "Together these used 27 vCPU-minutes."]}}